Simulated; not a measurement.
{"material": "CoSi₂ on BP(001)", "family": "semiconductors under one contact", "design": {"semiconductor": "BP", "face": "(001)", "contact": "CoSi2"}, "name": "CoSi₂ on BP(001)", "semiconductor": "BP", "semiconductor_face": "(001)", "contact": "CoSi2", "contact_structure": "fluorite type", "contact_space_group": "Fm-3m", "spin": "none, so any magnetic order is left out", "terminating_element": null, "segregated_element": null, "method": "Periodic cells of alternating semiconductor and contact, each with two interfaces and its own orientation of the contact, which takes the strain. The learned potential PET-MAD chose each cell's endings and arrangement. Our DFT code then relaxed all but the semiconductor's middle in r²SCAN (PAW, 480 eV). A barrier joins r²SCAN's Fermi level to the bulk's HSE06 band edges through the electrostatic potential in that middle, with spin–orbit coupling in the valence edge. It and the interface energy are means of the cell's two interfaces. The interface energy is against the bulk semiconductor and the strained contact, whose strain energy is the learned potential's, at the chemical potentials given, which are in the middle of any range that is left free, and against the pure element for any added atoms. That with no reservoir has each cell at the potentials that favour it least, of those that the two crystals allow. A relaxation has settled once its forces are under 0.12 eV/Å and the next step promises under 0.03 eV, or once they are under 0.35 eV/Å and two steps have gained under 0.03 eV.", "check_against_measurements": {"summary": "The calculated electron barriers were compared with 84 published values, for cleanly laid metals and a few silicides on 16 semiconductors, and their difference between two semiconductors under one contact was 0.42 eV off (root mean square), or 0.38 eV without two partly finished cases. Diamond, SiC, GaN and ZnO were then set aside, as their barriers had been 0.6 to 1.2 eV off in separate checks of changing the contact, and on the other eleven it was 0.30 eV off, against 0.58 eV for predicting none, with barriers that were 0.16 eV too low on average, and nearly 0.4 eV on ZnS, ZnTe and CdTe. The difference between two contacts on one III–V crystal was worse than predicting none, and so was that between two nitrides or other such compounds on Si or Ge. On Ge, counting a later comparison, six of the seven contacts that were calculated under 0.35 eV measure 0.49 to 0.60. The ordered alloys, InAs, GaSb, AlSb, AlP, BP, BAs, BeTe, CdSe, the polar faces of CdS, compound contacts on any of these but Si and Ge, hole barriers, interface energies and the effect of changing the face are unchecked.", "properties": {"electron barrier": {"bar": "missed, with an error in a change of 0.42 eV, against a bar of 0.40 and 1.50 for predicting no change, once two partly finished cases are counted", "least_change_taken_as_resolved": "0.45 eV"}}, "failed": {"a barrier's change between two contacts on one III–V crystal": "an error in a change of 0.22 eV, against a bar of 0.40 and 0.17 for predicting no change", "a barrier's change between two nitrides or other such compounds on Si or Ge": "an error in a change of 0.36 eV, against a bar of 0.40 and 0.26 for predicting no change"}}, "notes": ["every interface is clean and at 0 K; the search lets the outer 3 to 4 Å of each crystal mix, which for a reactive metal can take up most or all of the contact, as that may be only 11 Å thick", "the search is short and can miss the lowest arrangement, and the barriers have no image lowering or band bending", "the k-mesh is shifted to leave out the zone's centre, so states at a band's very edge aren't sampled; a negative barrier means that the Fermi level lies in the band, and its size is rough", "VASP supplied the band edges' small steps from the k-mesh to the true extrema, and the spin–orbit shift"], "caution": "Some of these results are doubtful; see the notes after them.", "electron_barrier_eV": 1.05, "hole_barrier_eV": 0.9, "hse06_band_gap_eV": 1.95, "interface_energy_J_per_m2": 1.45, "interface_energy_with_no_reservoir_J_per_m2": 1.92, "values_are": "means over the cells", "cells_without_a_result": 0, "barrier_standard_error_eV": 0.1, "barrier_standard_error_is": "from the 0.14 eV by which such a contact's cells usually scatter", "chemical_potentials_against_the_elements_eV": {"B": -0.48, "P": -0.48, "Co": -0.62, "Si": -0.31}, "cells": [{"contact_face": "(111)", "contact_strains_percent": [2.3, -1.5], "area_angstrom2": 61.6, "formula": "B54Co25P60Si49", "electron_barrier_eV": 0.98, "hole_barrier_eV": 0.97, "interface_energy_J_per_m2": 1.42, "rough_electron_barriers_at_the_semiconductors_upper_and_lower_faces_from_the_field_in_its_middle_eV": [0.8, 1.16], "k_mesh": [4, 4, 1], "largest_force_eV_per_angstrom": 0.079, "relaxation_settled": true, "thickest_mixed_layer_angstrom": 0.0, "contact_atoms": 74, "contact_atoms_over_3.6_angstrom_from_the_semiconductors": 51, "structure_from_the_learned_potential": {"lattice_angstrom": [[-6.409, 0.0, 0.0], [-3.205, -9.614, 0.0], [-2.648, -3.859, 37.56]], "species": ["Si", "Si", "Si", "Si", "Si", "Si", "Si", "Si", "Si", "Si", "Co", "Co", "Co", "Co", "Co", "Si", "Si", "Si", "Si", "P", "P", "P", "P", "P", "P", "B", "B", "B", "B", "B", "B", "P", "P", "P", "P", "P", "P", "B", "B", "B", "B", "B", "B", "P", "P", "P", "P", "P", "P", "B", "B", "B", "B", "B", "B", "P", "P", "P", "P", "P", "P", "B", "B", "B", "B", "B", "B", "P", "P", "P", "P", "P", "P", "B", "B", "B", "B", "B", "B", "P", "P", "P", "P", "P", "P", "B", "B", "B", "B", "B", "B", "P", "P", "P", "P", "P", "P", "B", "B", "B", "B", "B", "B", "P", "P", "P", "P", "P", "P", "B", "B", "B", "B", "B", "B", "P", "P", "P", "P", "P", "P", "B", "B", "B", "B", "B", "B", "P", "P", "P", "P", "P", "P", "Si", "Si", "Si", "Si", "Si", "Co", "Co", "Co", "Co", "Co", "Si", "Si", "Si", "Si", "Si", "Si", "Si", "Si", "Si", "Si", "Co", "Co", "Co", "Co", "Co", "Si", "Si", "Si", "Si", "Si", "Si", "Si", "Si", "Si", "Si", "Co", "Co", "Co", "Co", "Co", "Si", "Si", "Si", "Si", "Si", "Si", "Si", "Si", "Si", "Si", "Co", "Co", "Co", "Co", "Co"], "cartesian_positions_angstrom": [[-2.08, -1.589, -15.002], [-5.266, -7.355, -14.832], [-2.061, -5.451, -14.83], [-8.478, -9.324, -14.836], [-5.276, -3.493, -14.834], [-3.123, -3.599, -13.393], [-6.322, -9.219, -13.402], [-6.412, -1.605, -13.364], [-3.067, -7.395, -13.3], [-6.273, -5.427, -13.304], [-2.263, -1.602, -12.816], [-8.43, -9.448, -12.459], [-5.232, -3.378, -12.456], [-5.209, -7.349, -12.441], [-2.005, -5.474, -12.44], [-4.256, -9.348, -12.079], [-7.465, -3.471, -12.078], [-7.406, -7.53, -11.96], [-4.205, -5.291, -11.957], [-4.83, -6.557, -10.283], [-8.035, -6.265, -10.284], [-4.857, -2.766, -10.274], [-4.855, -0.438, -10.274], [-1.565, -0.477, -10.03], [-1.565, -2.727, -10.03], [-3.213, -6.499, -9.158], [-6.417, -6.32, -9.158], [-3.258, -0.077, -9.104], [-3.257, -3.124, -9.105], [-6.358, -0.109, -8.998], [-6.359, -3.094, -8.997], [-6.429, -8.002, -8.038], [-3.225, -4.814, -8.041], [-3.184, -8.053, -7.978], [-6.389, -4.766, -7.98], [-3.232, -1.601, -7.85], [-6.374, -1.602, -7.778], [-4.815, -8.02, -6.863], [-1.612, -4.797, -6.865], [-8.001, -8.02, -6.835], [-4.796, -4.797, -6.838], [-1.611, -1.602, -6.739], [-4.789, -1.602, -6.693], [-1.611, -3.225, -5.662], [-4.816, -9.593, -5.662], [-4.795, -3.23, -5.639], [-8.0, -9.59, -5.639], [-8.011, -6.404, -5.709], [-4.807, -6.412, -5.709], [-6.409, -6.407, -4.557], [-6.411, -3.217, -4.529], [-3.204, -6.41, -4.557], [-3.2, -3.216, -4.518], [-6.404, -9.601, -4.518], [-3.207, -9.601, -4.529], [-6.409, -4.807, -3.399], [-6.409, -1.602, -3.399], [-3.205, -4.807, -3.399], [-3.205, -1.602, -3.399], [-6.409, -8.012, -3.399], [-3.205, -8.012, -3.399], [-4.807, -8.012, -2.266], [-4.807, -4.807, -2.266], [-8.012, -8.012, -2.266], [-1.602, -4.807, -2.266], [-1.602, -1.602, -2.266], [-4.807, -1.602, -2.266], [-4.807, -6.409, -1.133], [-4.807, -3.205, -1.133], [-8.012, -6.409, -1.133], [-1.602, -3.205, -1.133], [-1.602, 0.0, -1.133], [-4.807, 0.0, -1.133], [0.0, 0.0, 0.0], [-3.205, -6.409, 0.0], [-3.205, 0.0, 0.0], [-6.409, -6.409, 0.0], [-6.409, -3.205, 0.0], [-3.205, -3.205, 0.0], [-3.205, -8.012, 1.133], [-3.205, -4.807, 1.133], [-6.409, -8.012, 1.133], [-6.409, -4.807, 1.133], [-6.409, -1.602, 1.133], [-3.205, -1.602, 1.133], [-4.807, -1.602, 2.266], [-8.012, -8.012, 2.266], [-1.602, -1.602, 2.266], [-4.807, -8.012, 2.266], [-4.807, -4.807, 2.266], [-1.602, -4.807, 2.266], [-8.012, -9.614, 3.399], [-8.012, -6.409, 3.399], [-4.807, -9.614, 3.399], [-4.807, -6.409, 3.399], [-4.807, -3.205, 3.399], [-1.602, -3.205, 3.399], [-3.202, -3.202, 4.532], [-3.202, -0.005, 4.533], [-6.412, -3.195, 4.536], [-0.003, -0.009, 4.536], [-3.205, -6.413, 4.535], [-6.409, -6.405, 4.535], [-3.187, -1.604, 5.678], [-6.407, -8.017, 5.66], [-6.427, -1.602, 5.695], [-3.211, -8.026, 5.663], [-3.203, -4.803, 5.661], [-6.416, -4.792, 5.662], [-4.794, -1.602, 6.774], [-4.809, -4.835, 6.781], [-8.012, -7.985, 6.781], [-1.605, -4.752, 6.801], [-4.81, -8.068, 6.801], [-1.616, -1.602, 6.89], [-4.792, -3.221, 7.882], [-7.996, -9.599, 7.883], [-8.024, -6.334, 7.892], [-4.819, -6.487, 7.892], [-1.624, -3.206, 8.06], [-1.623, -0.0, 8.062], [-3.219, -6.406, 9.003], [-6.423, -6.414, 9.004], [-6.334, -3.212, 9.082], [-9.538, -9.608, 9.084], [-3.293, -3.227, 9.158], [-6.497, -9.593, 9.159], [-2.807, -7.949, 10.084], [-6.01, -4.87, 10.085], [-5.985, -1.603, 10.158], [-3.633, -4.882, 10.283], [-6.839, -7.938, 10.284], [-3.616, -1.604, 10.311], [-6.982, -5.305, 12.086], [-3.78, -7.513, 12.087], [-0.56, -1.602, 12.218], [-4.077, -3.498, 12.313], [-7.281, -9.321, 12.314], [-2.91, -1.604, 12.434], [-2.878, -5.4, 12.436], [-6.084, -7.421, 12.437], [-9.27, -9.311, 13.212], [-6.064, -3.51, 13.214], [-1.856, -3.51, 13.304], [-5.062, -9.308, 13.307], [-8.128, -7.303, 13.51], [-4.921, -5.517, 13.51], [-4.906, -1.602, 13.741], [-2.566, -5.438, 14.957], [-5.773, -7.381, 14.96], [-2.574, -1.604, 14.962], [-8.812, -9.301, 15.33], [-5.604, -3.516, 15.331], [-4.578, -1.602, 15.985], [-4.64, -9.309, 15.562], [-7.862, -7.303, 15.787], [-4.654, -5.518, 15.786], [-1.431, -3.512, 15.56], [-3.621, -7.39, 16.569], [-6.824, -5.432, 16.564], [-3.522, -3.578, 16.594], [-0.42, -1.6, 16.559], [-6.731, -9.239, 16.6], [-4.635, -1.605, 18.228], [-4.629, -9.296, 18.051], [-7.843, -7.356, 18.107], [-4.636, -5.471, 18.106], [-1.417, -3.521, 18.047], [-3.553, -3.555, 18.855], [-0.433, -1.596, 18.831], [-6.769, -9.276, 18.866], [-3.599, -7.414, 18.848], [-6.803, -5.416, 18.838], [-8.946, -9.305, 19.652], [-5.756, -7.348, 19.628], [-2.55, -5.482, 19.624], [-5.741, -3.513, 19.614], [-2.552, -1.606, 19.68], [-3.593, -3.529, 21.156], [-0.399, -1.585, 21.153], [-6.8, -9.32, 21.173], [-3.602, -7.394, 21.151], [-6.817, -5.45, 21.138], [-2.566, -5.465, 21.918], [-5.77, -3.493, 21.904], [-2.548, -1.629, 21.995], [-8.956, -9.293, 21.983], [-5.772, -7.406, 21.918]]}, "structure_relaxed_in_r2scan": {"lattice_angstrom": [[-6.409, 0.0, 0.0], [-3.205, -9.614, 0.0], [-2.667, -3.826, 37.549]], "species": ["Si", "Si", "Si", "Si", "Si", "Si", "Si", "Si", "Si", "Si", "Co", "Co", "Co", "Co", "Co", "Si", "Si", "Si", "Si", "P", "P", "P", "P", "P", "P", "B", "B", "B", "B", "B", "B", "P", "P", "P", "P", "P", "P", "B", "B", "B", "B", "B", "B", "P", "P", "P", "P", "P", "P", "B", "B", "B", "B", "B", "B", "P", "P", "P", "P", "P", "P", "B", "B", "B", "B", "B", "B", "P", "P", "P", "P", "P", "P", "B", "B", "B", "B", "B", "B", "P", "P", "P", "P", "P", "P", "B", "B", "B", "B", "B", "B", "P", "P", "P", "P", "P", "P", "B", "B", "B", "B", "B", "B", "P", "P", "P", "P", "P", "P", "B", "B", "B", "B", "B", "B", "P", "P", "P", "P", "P", "P", "B", "B", "B", "B", "B", "B", "P", "P", "P", "P", "P", "P", "Si", "Si", "Si", "Si", "Si", "Co", "Co", "Co", "Co", "Co", "Si", "Si", "Si", "Si", "Si", "Si", "Si", "Si", "Si", "Si", "Co", "Co", "Co", "Co", "Co", "Si", "Si", "Si", "Si", "Si", "Si", "Si", "Si", "Si", "Si", "Co", "Co", "Co", "Co", "Co", "Si", "Si", "Si", "Si", "Si", "Si", "Si", "Si", "Si", "Si", "Co", "Co", "Co", "Co", "Co"], "cartesian_positions_angstrom": [[-2.065, -1.6, -14.951], [-5.271, -7.357, -14.801], [-2.066, -5.47, -14.806], [-8.468, -9.324, -14.832], [-5.268, -3.515, -14.827], [-3.083, -3.587, -13.365], [-6.294, -9.229, -13.37], [-6.401, -1.602, -13.356], [-3.023, -7.41, -13.296], [-6.231, -5.405, -13.301], [-2.243, -1.6, -12.734], [-8.398, -9.484, -12.458], [-5.184, -3.335, -12.455], [-5.189, -7.328, -12.463], [-1.981, -5.485, -12.463], [-4.231, -9.335, -12.085], [-7.429, -3.481, -12.084], [-7.388, -7.537, -11.946], [-4.182, -5.284, -11.947], [-4.823, -6.545, -10.264], [-8.026, -6.274, -10.265], [-4.856, -2.766, -10.259], [-4.858, -0.44, -10.259], [-1.579, -0.455, -10.035], [-1.576, -2.75, -10.035], [-3.212, -6.49, -9.145], [-6.416, -6.326, -9.145], [-3.262, -0.071, -9.106], [-3.26, -3.134, -9.107], [-6.366, -0.106, -9.005], [-6.364, -3.1, -9.005], [-6.432, -8.006, -8.035], [-3.227, -4.812, -8.034], [-3.184, -8.053, -7.979], [-6.39, -4.765, -7.977], [-3.235, -1.603, -7.863], [-6.378, -1.603, -7.79], [-4.817, -8.028, -6.865], [-1.613, -4.792, -6.862], [-8.0, -8.022, -6.833], [-4.796, -4.798, -6.833], [-1.615, -1.601, -6.746], [-4.79, -1.602, -6.701], [-1.614, -3.222, -5.664], [-4.819, -9.595, -5.663], [-4.796, -3.228, -5.645], [-8.0, -9.59, -5.643], [-8.01, -6.402, -5.71], [-4.805, -6.42, -5.712], [-6.406, -6.408, -4.557], [-6.411, -3.215, -4.53], [-3.202, -6.411, -4.557], [-3.202, -3.216, -4.518], [-6.407, -9.603, -4.517], [-3.207, -9.603, -4.53], [-6.409, -4.807, -3.399], [-6.409, -1.602, -3.399], [-3.205, -4.807, -3.399], [-3.205, -1.602, -3.399], [-6.409, -8.012, -3.399], [-3.205, -8.012, -3.399], [-4.807, -8.012, -2.266], [-4.807, -4.807, -2.266], [-8.012, -8.012, -2.266], [-1.602, -4.807, -2.266], [-1.602, -1.602, -2.266], [-4.807, -1.602, -2.266], [-4.807, -6.409, -1.133], [-4.807, -3.205, -1.133], [-8.012, -6.409, -1.133], [-1.602, -3.205, -1.133], [-1.602, 0.0, -1.133], [-4.807, 0.0, -1.133], [0.0, 0.0, 0.0], [-3.205, -6.409, 0.0], [-3.205, 0.0, 0.0], [-6.409, -6.409, 0.0], [-6.409, -3.205, 0.0], [-3.205, -3.205, 0.0], [-3.205, -8.012, 1.133], [-3.205, -4.807, 1.133], [-6.409, -8.012, 1.133], [-6.409, -4.807, 1.133], [-6.409, -1.602, 1.133], [-3.205, -1.602, 1.133], [-4.807, -1.602, 2.266], [-8.012, -8.012, 2.266], [-1.602, -1.602, 2.266], [-4.807, -8.012, 2.266], [-4.807, -4.807, 2.266], [-1.602, -4.807, 2.266], [-8.012, -9.614, 3.399], [-8.012, -6.409, 3.399], [-4.807, -9.614, 3.399], [-4.807, -6.409, 3.399], [-4.807, -3.205, 3.399], [-1.602, -3.205, 3.399], [-3.202, -3.203, 4.536], [-3.202, -0.006, 4.536], [-6.411, -3.196, 4.538], [-0.002, -0.006, 4.538], [-3.204, -6.411, 4.537], [-6.409, -6.408, 4.537], [-3.186, -1.605, 5.682], [-6.408, -8.018, 5.664], [-6.421, -1.601, 5.694], [-3.208, -8.024, 5.665], [-3.204, -4.803, 5.666], [-6.412, -4.794, 5.663], [-4.792, -1.604, 6.785], [-4.81, -4.832, 6.789], [-8.013, -7.989, 6.789], [-1.602, -4.758, 6.803], [-4.809, -8.064, 6.803], [-1.61, -1.604, 6.891], [-4.787, -3.221, 7.896], [-7.992, -9.6, 7.894], [-8.015, -6.341, 7.894], [-4.81, -6.48, 7.894], [-1.612, -3.211, 8.051], [-1.61, 0.003, 8.05], [-3.21, -6.41, 9.01], [-6.414, -6.411, 9.01], [-6.331, -3.209, 9.093], [-9.535, -9.612, 9.094], [-3.283, -3.231, 9.163], [-6.487, -9.59, 9.161], [-2.802, -7.957, 10.102], [-6.007, -4.864, 10.102], [-5.982, -1.604, 10.171], [-3.597, -4.895, 10.271], [-6.801, -7.929, 10.27], [-3.582, -1.603, 10.309], [-6.994, -5.325, 12.106], [-3.789, -7.497, 12.106], [-0.572, -1.604, 12.241], [-4.03, -3.501, 12.359], [-7.243, -9.32, 12.361], [-2.897, -1.599, 12.429], [-2.864, -5.396, 12.452], [-6.072, -7.427, 12.449], [-9.235, -9.311, 13.178], [-6.024, -3.51, 13.167], [-1.824, -3.504, 13.341], [-5.033, -9.317, 13.334], [-8.133, -7.284, 13.513], [-4.931, -5.541, 13.507], [-4.904, -1.605, 13.731], [-2.62, -5.44, 14.96], [-5.829, -7.39, 14.96], [-2.61, -1.609, 14.967], [-8.875, -9.311, 15.325], [-5.672, -3.52, 15.315], [-4.651, -1.609, 15.978], [-4.704, -9.308, 15.602], [-7.931, -7.317, 15.798], [-4.726, -5.515, 15.785], [-1.501, -3.523, 15.612], [-3.694, -7.397, 16.577], [-6.896, -5.433, 16.576], [-3.602, -3.588, 16.608], [-0.488, -1.604, 16.573], [-6.804, -9.248, 16.616], [-4.668, -1.588, 18.221], [-4.677, -9.287, 18.042], [-7.887, -7.348, 18.113], [-4.688, -5.449, 18.101], [-1.466, -3.507, 18.045], [-3.606, -3.538, 18.873], [-0.46, -1.588, 18.847], [-6.809, -9.272, 18.893], [-3.655, -7.395, 18.854], [-6.858, -5.421, 18.856], [-8.994, -9.298, 19.662], [-5.814, -7.338, 19.64], [-2.604, -5.48, 19.634], [-5.798, -3.514, 19.629], [-2.591, -1.609, 19.68], [-3.597, -3.509, 21.17], [-0.405, -1.559, 21.158], [-6.814, -9.287, 21.197], [-3.603, -7.361, 21.155], [-6.816, -5.416, 21.15], [-2.564, -5.443, 21.923], [-5.766, -3.469, 21.919], [-2.569, -1.599, 21.988], [-8.975, -9.265, 21.982], [-5.772, -7.366, 21.925]]}}, {"contact_face": "(110)", "contact_strains_percent": [4.4, -1.5], "area_angstrom2": 61.6, "formula": "B60Co21P67Si40", "electron_barrier_eV": 1.11, "hole_barrier_eV": 0.83, "interface_energy_J_per_m2": 1.48, "rough_electron_barriers_at_the_semiconductors_upper_and_lower_faces_from_the_field_in_its_middle_eV": [1.06, 1.17], "k_mesh": [4, 4, 1], "largest_force_eV_per_angstrom": 0.063, "relaxation_settled": true, "thickest_mixed_layer_angstrom": 0.4, "contact_atoms": 61, "contact_atoms_over_3.6_angstrom_from_the_semiconductors": 41, "structure_from_the_learned_potential": {"lattice_angstrom": [[6.409, 0.0, 0.0], [0.0, 9.614, 0.0], [2.828, -1.653, 37.513]], "species": ["Si", "Si", "Si", "Co", "Si", "Co", "Si", "Si", "Co", "Si", "P", "Si", "Co", "Co", "Co", "Si", "Si", "P", "P", "P", "P", "P", "P", "B", "B", "B", "B", "B", "B", "P", "P", "P", "P", "P", "P", "B", "B", "B", "B", "B", "B", "P", "P", "P", "P", "P", "P", "B", "B", "B", "B", "B", "B", "P", "P", "P", "P", "P", "P", "B", "B", "B", "B", "B", "B", "P", "P", "P", "P", "P", "P", "B", "B", "B", "B", "B", "B", "P", "P", "P", "P", "P", "P", "B", "B", "B", "B", "B", "B", "P", "P", "P", "P", "P", "P", "B", "B", "B", "B", "B", "B", "P", "P", "P", "P", "P", "P", "B", "B", "B", "B", "B", "B", "P", "P", "P", "P", "P", "P", "B", "B", "B", "B", "B", "B", "P", "P", "P", "P", "P", "P", "B", "B", "B", "B", "B", "B", "P", "P", "P", "P", "P", "P", "Co", "Co", "Co", "Si", "Si", "Si", "Si", "Si", "Si", "Co", "Si", "Si", "Si", "Si", "Si", "Si", "Co", "Co", "Co", "Co", "Co", "Si", "Si", "Si", "Si", "Si", "Si", "Co", "Co", "Co", "Si", "Si", "Si", "Si", "Si", "Si", "Co", "Co", "Co", "Si", "Si", "Si", "Si", "Si", "Si"], "cartesian_positions_angstrom": [[6.353, 7.312, -16.134], [4.184, 5.672, -16.097], [6.254, 2.367, -16.04], [4.031, 3.275, -16.025], [4.085, 0.94, -16.039], [6.319, 0.042, -16.01], [2.11, 8.775, -15.966], [1.843, 4.109, -15.932], [2.035, 6.436, -15.87], [5.316, 4.178, -14.572], [5.316, 8.735, -14.333], [1.132, 0.874, -14.329], [5.668, 6.405, -14.149], [3.255, 9.58, -14.08], [0.703, 3.18, -14.042], [3.309, 6.539, -13.936], [3.024, 3.099, -13.94], [6.406, 4.856, -12.583], [6.207, 7.831, -12.52], [3.339, 1.443, -12.485], [3.197, 4.821, -12.472], [0.193, 1.713, -12.466], [3.086, 8.165, -12.454], [1.488, 8.037, -11.39], [4.924, 1.578, -11.38], [4.822, 4.78, -11.372], [1.598, 4.848, -11.37], [4.702, 7.999, -11.313], [1.724, 1.611, -11.305], [4.847, 3.19, -10.232], [1.56, 6.431, -10.229], [1.644, 3.23, -10.216], [4.835, 9.608, -10.208], [4.773, 6.386, -10.21], [1.584, 0.006, -10.206], [3.209, 9.609, -9.086], [0.028, 3.207, -9.084], [3.238, 3.216, -9.081], [3.177, 6.409, -9.08], [6.384, 6.41, -9.077], [0.004, 0.001, -9.054], [3.201, 1.605, -7.95], [3.21, 8.011, -7.944], [6.412, 4.807, -7.943], [3.206, 4.81, -7.942], [6.41, 8.008, -7.935], [0.004, 1.609, -7.938], [4.805, 1.607, -6.81], [1.606, 8.01, -6.805], [4.809, 4.812, -6.807], [1.604, 4.804, -6.805], [1.604, 1.604, -6.805], [4.808, 8.011, -6.802], [1.601, 3.204, -5.669], [1.607, 6.408, -5.671], [1.604, 0.0, -5.672], [4.804, 3.208, -5.673], [4.811, 6.41, -5.669], [4.806, 0.003, -5.673], [3.206, 0.001, -4.535], [3.204, 3.206, -4.534], [3.207, 6.409, -4.534], [6.409, 0.001, -4.536], [6.407, 3.204, -4.535], [6.413, 6.41, -4.534], [3.205, 1.602, -3.399], [3.205, 4.807, -3.399], [3.205, 8.012, -3.399], [6.409, 1.602, -3.399], [6.409, 4.807, -3.399], [6.409, 8.012, -3.399], [4.807, 8.012, -2.266], [4.807, 1.602, -2.266], [4.807, 4.807, -2.266], [1.602, 8.012, -2.266], [1.602, 1.602, -2.266], [1.602, 4.807, -2.266], [4.807, 9.614, -1.133], [4.807, 3.205, -1.133], [4.807, 6.409, -1.133], [1.602, 9.614, -1.133], [1.602, 3.205, -1.133], [1.602, 6.409, -1.133], [0.0, 6.409, 0.0], [0.0, 0.0, 0.0], [0.0, 3.205, 0.0], [3.205, 6.409, 0.0], [3.205, 0.0, 0.0], [3.205, 3.205, 0.0], [0.0, 8.012, 1.133], [0.0, 1.602, 1.133], [0.0, 4.807, 1.133], [3.205, 8.012, 1.133], [3.205, 1.602, 1.133], [3.205, 4.807, 1.133], [1.602, 4.807, 2.266], [1.602, 8.012, 2.266], [1.602, 1.602, 2.266], [4.807, 4.807, 2.266], [4.807, 8.012, 2.266], [4.807, 1.602, 2.266], [1.602, 6.409, 3.399], [1.602, 0.0, 3.399], [1.602, 3.205, 3.399], [4.807, 6.409, 3.399], [4.807, 0.0, 3.399], [4.807, 3.205, 3.399], [3.218, 3.209, 4.533], [3.218, 6.403, 4.535], [3.214, 0.002, 4.537], [-0.013, 3.21, 4.534], [-0.013, 6.405, 4.533], [-0.01, -0.001, 4.537], [3.223, 4.803, 5.68], [3.235, 8.004, 5.662], [3.21, 1.614, 5.667], [-0.021, 4.81, 5.679], [-0.008, 8.0, 5.668], [-0.033, 1.609, 5.663], [1.621, 7.989, 6.743], [1.581, 1.625, 6.744], [1.601, 4.807, 6.763], [4.793, 1.606, 6.85], [4.817, 8.006, 6.85], [4.806, 4.806, 6.879], [1.6, 9.612, 7.795], [1.648, 6.392, 7.888], [1.552, 3.222, 7.888], [4.804, 9.613, 8.011], [4.768, 3.186, 8.041], [4.841, 6.425, 8.041], [0.095, 0.004, 9.012], [3.104, 9.61, 9.013], [0.122, 6.418, 9.082], [3.079, 3.195, 9.082], [6.411, 3.208, 9.147], [3.198, 6.406, 9.148], [0.377, 8.051, 10.165], [2.818, 1.561, 10.166], [0.463, 1.561, 10.168], [2.736, 8.052, 10.171], [0.191, 4.846, 10.259], [3.01, 4.767, 10.262], [1.6, 4.805, 11.987], [5.931, 8.018, 12.153], [3.675, 1.591, 12.156], [5.838, 0.794, 12.186], [3.772, 8.823, 12.189], [5.827, 5.698, 12.235], [3.782, 3.914, 12.24], [1.535, 7.078, 12.395], [1.667, 2.537, 12.398], [4.806, 4.808, 13.989], [0.52, 8.879, 14.037], [2.677, 5.592, 14.031], [4.798, 2.391, 14.044], [4.814, 7.225, 14.04], [2.684, 0.738, 14.045], [0.528, 4.024, 14.034], [0.537, 1.625, 14.028], [2.663, 7.991, 14.028], [5.874, 8.015, 15.908], [1.603, 4.806, 15.875], [3.74, 1.599, 15.916], [3.738, 8.861, 15.909], [5.867, 5.659, 15.911], [1.604, 2.446, 15.908], [5.881, 0.755, 15.91], [1.604, 7.17, 15.907], [3.752, 3.956, 15.914], [2.675, 8.018, 17.759], [4.812, 4.801, 17.788], [0.532, 1.597, 17.762], [0.54, 8.862, 17.76], [2.678, 5.668, 17.737], [4.803, 2.448, 17.783], [2.676, 0.755, 17.772], [4.815, 7.159, 17.769], [0.544, 3.955, 17.75], [5.886, 7.993, 19.614], [1.62, 4.825, 19.605], [3.729, 1.599, 19.648], [3.753, 8.846, 19.612], [5.867, 5.646, 19.662], [1.59, 2.434, 19.608], [5.862, 0.741, 19.611], [1.622, 7.186, 19.62], [3.782, 3.957, 19.677]]}, "structure_relaxed_in_r2scan": {"lattice_angstrom": [[6.409, 0.0, 0.0], [0.0, 9.614, 0.0], [2.782, -1.697, 37.583]], "species": ["Si", "Si", "Si", "Co", "Si", "Co", "Si", "Si", "Co", "Si", "P", "Si", "Co", "Co", "Co", "Si", "Si", "P", "P", "P", "P", "P", "P", "B", "B", "B", "B", "B", "B", "P", "P", "P", "P", "P", "P", "B", "B", "B", "B", "B", "B", "P", "P", "P", "P", "P", "P", "B", "B", "B", "B", "B", "B", "P", "P", "P", "P", "P", "P", "B", "B", "B", "B", "B", "B", "P", "P", "P", "P", "P", "P", "B", "B", "B", "B", "B", "B", "P", "P", "P", "P", "P", "P", "B", "B", "B", "B", "B", "B", "P", "P", "P", "P", "P", "P", "B", "B", "B", "B", "B", "B", "P", "P", "P", "P", "P", "P", "B", "B", "B", "B", "B", "B", "P", "P", "P", "P", "P", "P", "B", "B", "B", "B", "B", "B", "P", "P", "P", "P", "P", "P", "B", "B", "B", "B", "B", "B", "P", "P", "P", "P", "P", "P", "Co", "Co", "Co", "Si", "Si", "Si", "Si", "Si", "Si", "Co", "Si", "Si", "Si", "Si", "Si", "Si", "Co", "Co", "Co", "Co", "Co", "Si", "Si", "Si", "Si", "Si", "Si", "Co", "Co", "Co", "Si", "Si", "Si", "Si", "Si", "Si", "Co", "Co", "Co", "Si", "Si", "Si", "Si", "Si", "Si"], "cartesian_positions_angstrom": [[6.371, 7.334, -16.158], [4.21, 5.738, -16.151], [6.27, 2.404, -16.096], [4.037, 3.318, -16.019], [4.069, 0.95, -16.058], [6.302, 0.093, -16.053], [2.094, 8.887, -16.075], [1.815, 4.172, -15.946], [2.086, 6.536, -15.886], [5.358, 4.276, -14.628], [5.308, 8.752, -14.37], [1.101, 0.85, -14.322], [5.715, 6.446, -14.156], [3.206, 9.479, -14.075], [0.666, 3.143, -14.06], [3.353, 6.586, -13.954], [2.957, 3.07, -13.992], [6.366, 4.863, -12.574], [6.248, 7.872, -12.518], [3.304, 1.427, -12.509], [3.16, 4.817, -12.5], [0.19, 1.687, -12.444], [3.135, 8.137, -12.38], [1.508, 8.03, -11.372], [4.902, 1.56, -11.402], [4.791, 4.777, -11.386], [1.572, 4.843, -11.38], [4.754, 8.001, -11.3], [1.723, 1.589, -11.304], [4.817, 3.181, -10.249], [1.564, 6.421, -10.222], [1.627, 3.22, -10.229], [4.846, 9.609, -10.199], [4.778, 6.38, -10.212], [1.591, -0.003, -10.192], [3.217, 9.604, -9.079], [0.009, 3.197, -9.098], [3.22, 3.213, -9.088], [3.182, 6.404, -9.079], [6.386, 6.401, -9.075], [0.009, 0.001, -9.047], [3.199, 1.603, -7.952], [3.213, 8.006, -7.942], [6.407, 4.797, -7.949], [3.205, 4.804, -7.944], [6.409, 8.004, -7.934], [0.0, 1.608, -7.938], [4.803, 1.606, -6.809], [1.606, 8.005, -6.806], [4.807, 4.808, -6.807], [1.601, 4.799, -6.809], [1.602, 1.604, -6.806], [4.809, 8.007, -6.8], [1.602, 3.203, -5.67], [1.605, 6.404, -5.672], [1.603, -0.002, -5.674], [4.803, 3.205, -5.672], [4.81, 6.407, -5.668], [4.805, 0.001, -5.673], [3.204, 0.0, -4.535], [3.203, 3.205, -4.533], [3.206, 6.407, -4.534], [6.409, 0.0, -4.536], [6.408, 3.204, -4.535], [6.412, 6.408, -4.533], [3.205, 1.602, -3.399], [3.205, 4.807, -3.399], [3.205, 8.012, -3.399], [6.409, 1.602, -3.399], [6.409, 4.807, -3.399], [6.409, 8.012, -3.399], [4.807, 8.012, -2.266], [4.807, 1.602, -2.266], [4.807, 4.807, -2.266], [1.602, 8.012, -2.266], [1.602, 1.602, -2.266], [1.602, 4.807, -2.266], [4.807, 9.614, -1.133], [4.807, 3.205, -1.133], [4.807, 6.409, -1.133], [1.602, 9.614, -1.133], [1.602, 3.205, -1.133], [1.602, 6.409, -1.133], [0.0, 6.409, 0.0], [0.0, 0.0, 0.0], [0.0, 3.205, 0.0], [3.205, 6.409, 0.0], [3.205, 0.0, 0.0], [3.205, 3.205, 0.0], [0.0, 8.012, 1.133], [0.0, 1.602, 1.133], [0.0, 4.807, 1.133], [3.205, 8.012, 1.133], [3.205, 1.602, 1.133], [3.205, 4.807, 1.133], [1.602, 4.807, 2.266], [1.602, 8.012, 2.266], [1.602, 1.602, 2.266], [4.807, 4.807, 2.266], [4.807, 8.012, 2.266], [4.807, 1.602, 2.266], [1.602, 6.409, 3.399], [1.602, 0.0, 3.399], [1.602, 3.205, 3.399], [4.807, 6.409, 3.399], [4.807, 0.0, 3.399], [4.807, 3.205, 3.399], [3.218, 3.208, 4.535], [3.218, 6.405, 4.537], [3.214, 0.002, 4.538], [-0.013, 3.209, 4.537], [-0.013, 6.406, 4.535], [-0.008, -0.002, 4.538], [3.223, 4.803, 5.68], [3.231, 8.007, 5.665], [3.211, 1.613, 5.67], [-0.017, 4.811, 5.68], [-0.005, 8.001, 5.67], [-0.025, 1.607, 5.665], [1.622, 7.988, 6.754], [1.584, 1.626, 6.753], [1.604, 4.807, 6.769], [4.798, 1.605, 6.849], [4.818, 8.009, 6.85], [4.808, 4.807, 6.874], [1.604, 9.614, 7.81], [1.647, 6.39, 7.9], [1.56, 3.224, 7.9], [4.808, 9.614, 8.002], [4.777, 3.19, 8.027], [4.839, 6.423, 8.027], [0.097, 0.003, 9.021], [3.111, 9.611, 9.021], [0.112, 6.416, 9.081], [3.095, 3.197, 9.081], [6.408, 3.215, 9.148], [3.209, 6.399, 9.147], [0.353, 8.042, 10.162], [2.852, 1.572, 10.162], [0.442, 1.573, 10.163], [2.768, 8.04, 10.164], [0.159, 4.858, 10.26], [3.049, 4.757, 10.258], [1.604, 4.81, 11.968], [5.948, 8.036, 12.183], [3.666, 1.581, 12.186], [5.84, 0.798, 12.208], [3.772, 8.825, 12.21], [5.826, 5.714, 12.231], [3.792, 3.9, 12.227], [1.557, 7.072, 12.394], [1.649, 2.545, 12.402], [4.804, 4.808, 13.995], [0.511, 8.896, 14.067], [2.67, 5.593, 14.044], [4.784, 2.401, 14.057], [4.82, 7.215, 14.039], [2.689, 0.729, 14.071], [0.531, 4.027, 14.041], [0.536, 1.636, 14.056], [2.662, 7.985, 14.053], [5.867, 8.016, 15.904], [1.599, 4.809, 15.902], [3.733, 1.604, 15.928], [3.73, 8.869, 15.925], [5.855, 5.657, 15.918], [1.593, 2.452, 15.934], [5.878, 0.759, 15.929], [1.598, 7.171, 15.929], [3.755, 3.959, 15.915], [2.674, 8.026, 17.782], [4.81, 4.799, 17.801], [0.523, 1.601, 17.795], [0.524, 8.852, 17.776], [2.67, 5.679, 17.757], [4.786, 2.453, 17.811], [2.67, 0.768, 17.802], [4.816, 7.155, 17.773], [0.54, 3.951, 17.771], [5.868, 8.003, 19.633], [1.618, 4.827, 19.619], [3.723, 1.614, 19.708], [3.719, 8.85, 19.638], [5.849, 5.65, 19.678], [1.564, 2.43, 19.644], [5.867, 0.741, 19.637], [1.611, 7.19, 19.63], [3.789, 3.98, 19.705]]}}], "notes_on_the_results": {"notes": ["in cells 1 and 2 the two interfaces together are rich in the semiconductor's anions, as the search could choose among a face's endings and add atoms; a real contact with fewer to draw on could have another barrier", "the search could add or remove atoms at the chemical potentials given, as if from a reservoir, and the interface energy includes what that gained; had the two crystals been their only source, with pure elements left over, the same cells would give 1.92 J/m², or less if those elements reacted in turn"]}, "run_times": ["structure search with the learned potential PET-MAD, 3 runs (147 to 188 atoms): 830 to 1,302 s each on 16 vCPUs (AMD EPYC, Intel Xeon).", "r²SCAN relaxation in our DFT code, 2 runs (188 atoms): 172 to 309 s each on 16 vCPUs (AMD EPYC).", "r²SCAN single point in our DFT code (188 atoms): 739 s on 16 vCPUs (AMD EPYC).", "r²SCAN single point in our DFT code (188 atoms): 104 s on 16 vCPUs (AMD EPYC)."]}